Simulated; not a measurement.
{"formula": "RbYGeS4", "space_group": "P2_1/m", "property": "Bader charges", "method": {"name": "r²SCAN+rVV10, with Bader's analysis of the density", "program": "our DFT code", "known_error": "In our tests on over 100 crystals, our DFT code's and VASP's mean charges of an element differed by 0.01 e in the median, and by about 0.3 e at most, in perchlorates, where our DFT code's match a calculation with all the electrons."}, "notes": ["A Bader charge is not an oxidation state: in a salt it's usually smaller, and in an alloy it also counts how the atoms share the space.", "Our own script averages the atoms' charges, and gives any maximum of the density on a bond between two like atoms of a non-metal or metalloid to those atoms.", "The remaining notes are on the crystal's structure and ground state.", "The gap in r²SCAN+rVV10 is typically 20 to 30% too narrow, by our tests."], "structure": {"cell": {"a": 6.428, "b": 6.647, "c": 8.896, "beta": 108.49}, "sites": [["Rb", "2e", 0.2437, 0.25, 0.4406], ["Y", "2e", 0.2722, 0.25, 0.9487], ["Ge", "2e", 0.7213, 0.25, 0.829], ["S", "2e", 0.9187, 0.25, 0.67], ["S", "2e", 0.9357, 0.25, 0.0765], ["S", "4f", 0.4896, 0.506, 0.7942]], "relaxed_in": "r²SCAN+rVV10", "starting_structure": "a calculated one from the Alexandria database"}, "values": {"mean_charges_e": {"Rb": 0.85, "Y": 2.06, "Ge": 1.41, "S": -1.08}, "mean_basin_volumes_Å3": {"Rb": 28.0, "Y": 14.9, "Ge": 11.9, "S": 31.3}}, "ground_state": {"method": "r²SCAN+rVV10", "program": "our DFT code", "energy_above_hull_meV_per_atom": 0, "magnetic_order": "none"}, "run_times": {"this_property": ["Our DFT code, r²SCAN+rVV10 single point with Bader charges (14 atoms, 120 k-points): 8 s on 16 vCPUs (AMD EPYC)."]}}